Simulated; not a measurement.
{"material": "amorphous SiO₂/largely crystalline HfO₂ with an oxide layer of 50% Ca and 50% Sr", "family": "dipole layers between amorphous silica and largely crystalline hafnia", "design": {"dopant": "Sr", "codopant": "Ca", "share": 50}, "added_cations_1e14_per_cm2": {"Ca": 3.63, "Sr": 3.63}, "method": "Learned potentials made this structure. NEP89 quenched the two films, and PET-MAD relaxed them, and then, with every mass set to 25 u, melted the middle of the stack at 5000 K, held it at 3200 K for 4.5 ps, cooled it to 1400 K in 9 ps and then to 100 K, and relaxed it. r²SCAN at 500 eV (PAW, Γ point, dipole correction) then relaxed it for up to 12 steps, towards 0.12 eV/Å. Atoms tagged 0 stayed where the potentials put them, and those tagged 2 moved as one body. The undoped stacks' and crystalline oxides' values were calculated beforehand in the DFT code, with the same PAW files. A threshold shift is the vacuum step of a blank, which is the same stack with a layer of HfO₂, less this stack's.", "check_against_measurements": "This method missed its check: for six elements, differences between mean shifts were 0.32 V off, where 0.25 was allowed and predicting no change gives 0.44. That supports a large change's direction, and not its size. The other quantities are unchecked. No measured shift was compared for Ca. Measured with Sr alone, in other stacks: the most negative of five caps of unknown dose (Kirsch et al., Applied Physics Letters, 2008), whose shifts were 0.25 to 0.6 V in size (Sivasubramani et al., VLSI Symposium 2007).", "limits": "There is no silicon channel, gate metal or fixed charge, and the layer was put at the interface by hand. The potentials have no explicit long-range electrostatics. PET-MAD's energies favour large dipoles more than r²SCAN's do, so it probably exaggerates differences between layers. The slab's free faces can set its gap. The melt's height is fixed by an assumed volume for each oxide, which the added thickness mostly repeats.", "note": "This is one small glass. Its step scatters from glass to glass by 0.6 to 1.2 V, depending on the layer, so only the mean of many is a prediction. A state's shares are as the DFT code divides it among the atoms, and another division would give other shares.", "zero_of_the_shifts": "The blank only adds HfO₂ to HfO₂, which should shift nothing, yet its vacuum step lies 0.26 ± 0.05 V from that of the stack with no layer, for an unknown cause. So the zero of these shifts is unsure by about that much, and those from the blank were mostly more negative than the measured ones.", "threshold_shift_of_all_cells_V": {"mean": -1.178, "standard_error": 0.075, "cells": 127, "mean_from_the_stack_with_no_layer": -0.917}, "r2SCAN": {"vacuum_step_hafnia_less_silica_eV": -0.57, "slab_gap_eV": 4.189, "highest_filled_state_shares": {"Si": 0.0, "O": 0.94, "Hf": 0.03, "Sr": 0.02, "Ca": 0.0}, "lowest_empty_state_shares": {"Si": 0.05, "O": 0.55, "Hf": 0.03, "Sr": 0.32, "Ca": 0.05}, "threshold_shift_V": -0.958, "largest_force_left_eV_per_angstrom": 0.079, "dopants": {"Ca": {"effective_coordination_number": 4.94, "oxygen_bond_angstrom": 2.337, "share_of_its_oxygens_on_Si": 0.75, "share_of_its_oxygens_on_Hf": 0.31}, "Sr": {"effective_coordination_number": 4.32, "oxygen_bond_angstrom": 2.47, "share_of_its_oxygens_on_Si": 0.62, "share_of_its_oxygens_on_Hf": 0.56}}, "Si_O_Si_bridges": 41, "oxygens_on_one_Si": 14, "O_O_bonds": 0}, "structure_from_the_learned_potentials": {"cell_angstrom": [10.5, 10.5, 29.0], "elements": "Si O O O O O O O O O Si O Si O O Si Si Si O O O O Si O O O O O Si O O Si O O O Si Si O O O O O O O O Si O Si O O Si Si Si O Si Si Si Si O O Si O O Si O O O Si O O Si O O O Hf Hf Hf O O Hf Hf O O O O Hf O O O Hf O O Hf O O O Hf O O Hf Hf Hf O Hf O O O O Hf O Hf O O O Hf Hf O O O O Hf O Hf O Hf O O O O Hf O O O O O O O Hf O O O O Hf Hf O Sr Sr O Sr Ca Sr O O Ca Ca O O Ca O O", "tags": "1011111110001011000010010010010011111100010010001011111110001100110001112112111111112222111212121212212112212222211121222121221212221121112112221111111111111111", "positions_angstrom": [[6.661, 3.809, 11.209], [1.604, 3.578, 8.701], [9.204, 1.577, 9.589], [0.701, 2.653, 10.913], [7.757, 4.928, 11.748], [8.093, 9.736, 9.992], [9.657, 1.169, 12.19], [6.147, 4.434, 9.824], [5.537, 9.483, 10.707], [5.848, 6.997, 9.064], [1.526, 3.075, 7.168], [8.261, 9.441, 5.436], [8.036, 1.457, 12.549], [1.726, 1.472, 7.102], [3.836, 5.814, 16.469], [8.926, 5.675, 10.858], [8.939, 3.014, 6.083], [4.393, 4.19, 7.11], [9.164, 0.213, 7.56], [5.529, 4.785, 6.051], [4.33, 1.275, 10.611], [5.599, 0.946, 6.265], [9.341, 0.075, 5.942], [7.074, 7.99, 12.064], [7.541, 5.536, 7.621], [2.897, 3.779, 6.504], [4.907, 1.202, 13.343], [0.413, 10.182, 5.68], [8.28, 0.438, 8.88], [1.996, 7.027, 12.646], [4.138, 5.215, 8.342], [7.196, 8.347, 6.069], [9.741, 4.568, 9.935], [7.349, 0.019, 12.401], [0.656, 10.48, 10.288], [10.327, 1.296, 10.692], [1.53, 9.29, 9.578], [4.863, 5.49, 13.92], [1.435, 9.415, 7.92], [3.192, 10.084, 6.032], [8.231, 4.339, 5.379], [7.949, 2.098, 14.008], [5.116, 2.912, 7.805], [6.744, 0.899, 8.595], [8.382, 6.755, 9.804], [7.1, 5.345, 6.061], [7.702, 2.66, 7.106], [7.386, 6.855, 8.565], [3.014, 9.506, 10.197], [7.171, 6.848, 5.381], [0.774, 4.027, 10.019], [5.041, 5.67, 9.606], [4.297, 2.005, 12.112], [10.017, 6.416, 11.803], [4.403, 10.296, 9.888], [4.746, 6.421, 15.252], [7.097, 9.358, 11.276], [1.708, 10.411, 6.664], [7.702, 8.119, 7.598], [9.097, 1.572, 5.291], [0.913, 4.318, 16.161], [8.991, 5.964, 19.927], [4.488, 10.1, 8.261], [6.295, 1.896, 7.403], [1.064, 7.832, 10.146], [2.864, 2.614, 12.508], [5.653, 8.899, 6.086], [4.717, 10.113, 6.652], [10.487, 3.394, 6.594], [1.571, 5.211, 10.81], [1.082, 6.737, 11.38], [4.302, 5.988, 10.963], [4.759, 5.986, 23.709], [1.212, 5.93, 20.011], [5.311, 6.164, 18.013], [6.198, 9.489, 22.182], [10.434, 2.431, 18.297], [0.12, 2.877, 16.164], [1.359, 7.732, 18.014], [8.036, 0.72, 19.683], [2.722, 7.834, 19.509], [3.847, 9.544, 19.848], [6.464, 2.534, 20.059], [3.732, 5.843, 19.375], [2.318, 5.988, 23.658], [0.948, 2.488, 22.177], [10.01, 9.488, 23.709], [5.083, 0.739, 21.891], [6.694, 0.815, 18.24], [5.393, 2.346, 18.17], [4.153, 7.962, 17.989], [10.332, 7.738, 21.894], [5.461, 9.496, 18.32], [5.084, 7.737, 21.896], [4.129, 0.583, 17.865], [10.334, 4.239, 21.893], [0.025, 9.476, 18.043], [2.318, 2.488, 23.65], [6.371, 9.658, 16.349], [8.864, 4.236, 23.286], [6.201, 2.488, 22.187], [7.76, 4.252, 19.595], [10.01, 5.987, 23.709], [7.951, 7.713, 19.664], [3.703, 2.66, 19.301], [5.084, 4.237, 21.895], [2.359, 0.736, 21.695], [9.308, 4.235, 18.162], [0.949, 5.989, 22.183], [2.318, 9.492, 23.656], [3.612, 4.235, 23.283], [7.569, 2.49, 23.665], [7.612, 4.233, 21.702], [5.702, 2.226, 16.19], [2.529, 4.267, 19.611], [10.396, 6.009, 18.408], [7.611, 0.743, 21.702], [1.212, 2.542, 19.98], [7.61, 7.738, 21.701], [4.759, 9.487, 23.706], [3.612, 0.736, 23.28], [9.022, 2.466, 19.836], [6.198, 5.986, 22.185], [6.666, 7.724, 18.145], [3.613, 7.736, 23.284], [7.568, 9.491, 23.656], [6.56, 9.479, 20.067], [2.362, 4.239, 21.696], [1.324, 9.473, 19.971], [8.863, 7.737, 23.285], [10.012, 2.486, 23.706], [10.332, 0.737, 21.891], [6.197, 6.341, 16.01], [1.759, 4.384, 14.794], [4.759, 2.485, 23.709], [6.236, 4.259, 18.109], [1.3, 0.717, 18.028], [2.678, 0.679, 19.483], [7.569, 5.989, 23.658], [9.264, 0.823, 17.86], [6.459, 5.996, 20.025], [2.361, 7.737, 21.7], [0.948, 9.488, 22.181], [8.864, 0.737, 23.285], [1.487, 4.229, 17.789], [1.674, 7.42, 15.433], [8.005, 7.903, 15.946], [10.29, 9.179, 16.113], [4.485, 10.487, 15.32], [3.124, 4.878, 12.66], [0.772, 2.417, 13.753], [7.471, 2.416, 11.346], [5.293, 3.433, 12.066], [4.878, 7.576, 12.4], [5.968, 3.442, 14.424], [0.101, 5.733, 16.298], [4.198, 7.886, 14.72], [7.706, 0.985, 16.142], [9.098, 9.487, 19.655], [9.273, 7.616, 18.027]]}, "structure_after_r2SCAN": {"cell_angstrom": [10.5, 10.5, 29.0], "elements": "Si O O O O O O O O O Si O Si O O Si Si Si O O O O Si O O O O O Si O O Si O O O Si Si O O O O O O O O Si O Si O O Si Si Si O Si Si Si Si O O Si O O Si O O O Si O O Si O O O Hf Hf Hf O O Hf Hf O O O O Hf O O O Hf O O Hf O O O Hf O O Hf Hf Hf O Hf O O O O Hf O Hf O O O Hf Hf O O O O Hf O Hf O Hf O O O O Hf O O O O O O O Hf O O O O Hf Hf O Sr Sr O Sr Ca Sr O O Ca Ca O O Ca O O", "tags": "1011111110001011000010010010010011111100010010001011111110001100110001112112111111112222111212121212212112212222211121222121221212221121112112221111111111111111", "positions_angstrom": [[6.691, 3.783, 11.182], [1.604, 3.578, 8.701], [9.285, 1.57, 9.513], [0.733, 2.669, 10.891], [7.775, 4.92, 11.767], [8.132, 9.785, 10.032], [9.731, 1.139, 12.107], [6.129, 4.46, 9.844], [5.598, 9.6, 10.669], [5.848, 6.997, 9.064], [1.526, 3.075, 7.168], [8.261, 9.441, 5.436], [8.154, 1.591, 12.406], [1.726, 1.472, 7.102], [4.233, 6.03, 16.249], [8.944, 5.68, 10.865], [8.939, 3.014, 6.083], [4.393, 4.19, 7.11], [9.164, 0.213, 7.56], [5.529, 4.785, 6.051], [4.312, 1.393, 10.364], [5.599, 0.946, 6.265], [9.341, 0.075, 5.942], [7.08, 8.125, 12.118], [7.541, 5.536, 7.621], [2.897, 3.779, 6.504], [4.643, 0.739, 12.884], [0.413, 10.182, 5.68], [8.28, 0.438, 8.88], [2.05, 7.154, 12.542], [4.138, 5.215, 8.342], [7.196, 8.347, 6.069], [9.758, 4.582, 9.939], [7.393, 0.173, 12.431], [0.759, 10.5, 10.266], [10.399, 1.299, 10.624], [1.586, 9.283, 9.565], [5.038, 5.787, 13.641], [1.435, 9.415, 7.92], [3.192, 10.084, 6.032], [8.231, 4.339, 5.379], [8.165, 2.441, 13.749], [5.116, 2.912, 7.805], [6.744, 0.899, 8.595], [8.368, 6.749, 9.814], [7.1, 5.345, 6.061], [7.702, 2.66, 7.106], [7.386, 6.855, 8.565], [3.076, 9.47, 10.2], [7.171, 6.848, 5.381], [0.794, 4.044, 10.023], [5.032, 5.685, 9.598], [4.297, 1.954, 11.945], [10.042, 6.444, 11.788], [4.42, 10.349, 9.859], [4.972, 6.711, 14.97], [7.12, 9.483, 11.324], [1.708, 10.411, 6.664], [7.702, 8.119, 7.598], [9.097, 1.572, 5.291], [1.221, 4.636, 15.77], [9.427, 6.44, 19.468], [4.488, 10.1, 8.261], [6.295, 1.896, 7.403], [1.066, 7.833, 10.081], [2.934, 2.673, 12.345], [5.653, 8.899, 6.086], [4.717, 10.113, 6.652], [10.487, 3.394, 6.594], [1.589, 5.238, 10.791], [1.108, 6.761, 11.331], [4.258, 6.062, 10.903], [5.219, 6.423, 23.26], [1.635, 6.378, 19.543], [5.731, 6.554, 17.687], [6.658, 9.926, 21.734], [10.819, 2.841, 17.908], [0.313, 3.263, 15.825], [1.748, 8.155, 17.555], [8.443, 1.135, 19.235], [3.121, 8.245, 19.064], [4.257, 9.958, 19.426], [6.898, 2.969, 19.607], [4.166, 6.274, 19.029], [2.777, 6.425, 23.209], [1.407, 2.925, 21.728], [10.47, 9.924, 23.26], [5.543, 1.176, 21.442], [7.061, 1.225, 17.82], [5.786, 2.782, 17.748], [4.554, 8.356, 17.565], [10.792, 8.175, 21.446], [5.844, 9.901, 17.931], [5.544, 8.174, 21.447], [4.517, 1.016, 17.483], [10.793, 4.676, 21.444], [0.439, 9.923, 17.595], [2.777, 2.925, 23.202], [6.661, 10.042, 15.94], [9.323, 4.673, 22.837], [6.66, 2.924, 21.738], [8.198, 4.68, 19.16], [10.47, 6.424, 23.26], [8.385, 8.162, 19.197], [4.115, 3.12, 18.862], [5.543, 4.673, 21.446], [2.819, 1.172, 21.246], [9.706, 4.678, 17.76], [1.408, 6.426, 21.734], [2.777, 9.928, 23.207], [4.071, 4.672, 22.834], [8.028, 2.927, 23.216], [8.071, 4.67, 21.253], [6.056, 2.703, 15.781], [2.928, 4.702, 19.166], [10.796, 6.464, 17.945], [8.071, 1.18, 21.253], [1.648, 2.966, 19.558], [8.07, 8.174, 21.252], [5.218, 9.924, 23.258], [4.071, 1.173, 22.832], [9.441, 2.881, 19.422], [6.657, 6.423, 21.736], [7.069, 8.138, 17.693], [4.072, 8.173, 22.835], [8.028, 9.928, 23.207], [7.002, 9.899, 19.626], [2.821, 4.676, 21.248], [1.745, 9.914, 19.492], [9.322, 8.174, 22.836], [10.471, 2.923, 23.257], [10.792, 1.174, 21.442], [6.522, 6.654, 15.555], [2.086, 4.47, 14.452], [5.218, 2.922, 23.26], [6.707, 4.682, 17.656], [1.703, 1.172, 17.586], [3.086, 1.118, 19.051], [8.028, 6.426, 23.209], [9.644, 1.221, 17.44], [6.893, 6.423, 19.579], [2.82, 8.174, 21.252], [1.408, 9.925, 21.732], [9.324, 1.174, 22.836], [1.835, 4.585, 17.367], [1.864, 7.885, 14.969], [8.233, 8.32, 15.423], [10.816, 9.748, 15.621], [4.624, 10.706, 15.077], [3.28, 4.888, 12.592], [0.983, 2.325, 13.68], [7.575, 2.437, 11.129], [5.415, 3.307, 12.107], [4.769, 7.813, 12.191], [6.631, 4.295, 14.418], [0.482, 6.09, 15.839], [4.342, 8.15, 14.499], [7.972, 1.356, 15.76], [9.533, 9.904, 19.22], [9.669, 8.072, 17.494]]}, "run_times": ["melt and quench of 2 cells with the learned potential PET-MAD, 64 runs (160 atoms): 1,929 to 5,325 s each on 4 vCPUs (AMD EPYC, Intel Xeon).", "r²SCAN relaxation, 127 runs (160 atoms): 106 to 887 s each on 16 vCPUs (AMD EPYC, Intel Xeon).", "HSE06 single point, 4 runs (160 atoms): 398 to 723 s each on 16 vCPUs (AMD EPYC, Intel Xeon)."]}